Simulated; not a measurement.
{"formula": "Cu4MnS5", "space_group": "I-4", "property": "magnetic moments under pressure", "method": {"name": "r²SCAN, from cells of slightly less and more volume with the shape and atoms relaxed, at 0 K", "program": "dft", "known_error": "In our tests of r²SCAN on three strongly magnetic metals, the net moment's fall with pressure was within 12% of the measured one in two of them, but three times too small in YFe₂, and in 29 crystals whose d ln m/d ln V was 1 or more, another meta-GGA found no magnetic order in half, and typically differed by a factor of two in the rest."}, "notes": ["The remaining notes are on the crystal's structure and ground state.", "Without a U, r²SCAN can turn an insulating sulfide or selenide with moments into a metal, as r²SCAN did GaV₄S₈ in our tests, though most such metals had no gap in HSE06 either.", "r²SCAN can give a metal moments that are too large, or that the real one lacks, and can choose the wrong order."], "caution": "The crystal's structure or ground state is in some doubt; see the notes after the results.", "structure": {"cell": {"a": 8.217, "c": 5.251}, "sites": [["Cu", "8g", 0.0988, 0.3023, 0.4975], ["Mn", "2a", 0, 0, 0], ["S", "2c", 0, 0.5, 0.25], ["S", "8g", 0.1011, 0.7983, 0.7483]], "relaxed_in": "r²SCAN", "starting_structure": "a guess, made by putting other elements into another crystal's structure, and relaxing or resizing it with learned potentials"}, "values": {"log_moment_slope_with_log_volume": 1.29, "hydrostatic_bulk_modulus_GPa": 79.9}, "ground_state": {"method": "r²SCAN", "program": "dft", "energy_above_hull_meV_per_atom": 21, "magnetic_order": "antiferromagnetic"}, "notes_on_the_results": {"notes": ["With 2% less and more volume (steps of 0.02 in ln V), and the shape and atoms relaxed, in the same magnetic order, the pressure changes by +1.67 and −1.53 GPa, which is a bulk modulus of 79.9 GPa. Each 1% of volume changes a by 0.38% and c by 0.25%.", "The integral of the spin density's size, which is 0.50 μB per atom, changes by −2.70% when squeezed and by +2.44% when stretched, so d ln m/d ln V is 1.29.", "The remaining notes are on the crystal's structure and ground state.", "In its magnetic order, a distortion strains the crystal by up to 0.5% and shifts atoms by up to 0.02 Å, which is averaged out in the structure that is given."]}, "run_times": {"this_property": ["r²SCAN relaxation in a fixed cell, 9 runs (20 atoms, 288 k-points, spin-polarised): from 47 s (1 step) to 2.6 min (3 steps) on 16 vCPUs, summing to 12 min."]}}